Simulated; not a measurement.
{"formula": "SrScPd2Al4", "space_group": "Amm2", "property": "relaxed structure and formation energy", "method": {"name": "r²SCAN", "program": "dft", "known_error": "On alloys and other crystals with few anions or none in our tests, it missed measured formation enthalpies by 0.05 eV per atom and volumes by 1.5% on average. Its competing phases and elements may have used any of our builds. Put on one zero, their energies agreed within 0.13 meV per atom in nine of ten, but about one magnetic run in fifty ended in another state."}, "notes": ["A learned potential took the relaxation's first steps, and DFT finished it. No distortion of lower symmetry was looked for, except any that an order of spins or orbitals brings, so the crystal may be unstable against one.", "The hull is built from a list of measured and predicted phases of these elements, in the same method. Most of those were relaxed by a learned potential and then loosely by DFT, which in a few left the potential's cell as it was.", "In our tests the cohesive energies of 22 transition metals missed by 0.4 eV per atom on average, and a compound carries its elements' errors in proportion.", "The states at the Fermi level are averaged over about 0.1 eV.", "A label such as Pd1 counts that element's sites, in the structure's order.", "Our list of phases has no other structure of this formula, so none was compared."], "values": {"formation_energy_eV_per_atom": -0.646, "energy_above_hull_meV_per_atom": 91, "cohesive_energy_eV_per_atom": 4.2, "band_gap_eV": 0.0, "states_at_fermi_level_per_eV_per_atom": 0.55, "unenhanced_sommerfeld_coefficient_mJ_per_K2_per_mol_of_atoms": 1.3, "density_g_per_cm3": 4.87, "volume_Å3_per_atom": 19.33, "magnetic_order": "none", "dimensions_of_bonding": 3, "is_polar": true, "nearest_neighbours_Å": {"Pd–Al": 2.52, "Sc–Pd": 2.8, "Sr–Pd": 2.83}, "neighbours": {"Sr": "3 Pd (1 at 2.83 and 2 at 3.09 Å) and 10 Al (4 at 3.23, 2 at 3.26 and 4 at 3.38 Å)", "Sc": "3 Pd (1 at 2.80 and 2 at 3.12 Å) and 10 Al (4 at 3.11, 2 at 3.14 and 4 at 3.36 Å)", "Pd1": "6 Al (2 at 2.61 and 4 at 2.67 Å) and 3 Sr (1 at 2.83 and 2 at 3.09 Å)", "Pd2": "6 Al (2 at 2.52 and 4 at 2.57 Å) and 3 Sc (1 at 2.80 and 2 at 3.12 Å)", "Al1": "3 Pd (1 at 2.52 and 2 at 2.67 Å), 4 Al (1 at 2.97, 2 at 3.00 and 1 at 3.20 Å), 2 Sc at 3.11 Å and 3 Sr (1 at 3.26 and 2 at 3.38 Å)", "Al2": "3 Pd (2 at 2.57 and 1 at 2.61 Å), 4 Al (1 at 2.66, 2 at 3.00 and 1 at 3.20 Å), 3 Sc (1 at 3.14 and 2 at 3.36 Å) and 2 Sr at 3.23 Å"}, "shortest_distances_of_other_pairs_Å": {"Sr–Sc": 3.81}, "lowest_mixture_of_other_formulas": [{"formula": "ScPdAl2", "space_group": "Cmcm", "share_of_atoms": 0.5, "formation_energy_eV_per_atom": -0.809, "structure_is_by_analogy": true}, {"formula": "SrPdAl2", "space_group": "Cmcm", "share_of_atoms": 0.5, "formation_energy_eV_per_atom": -0.665, "structure_is_by_analogy": true}], "energy_above_that_mixture_meV_per_atom": 91}, "structure": {"cell": {"a": 7.162, "b": 4.249, "c": 10.163}, "sites": [["Sr", "2a", 0, 0, 0], ["Sc", "2b", 0.5, 0, 0.1277], ["Pd", "2a", 0, 0, 0.2785], ["Pd", "2b", 0.5, 0, 0.8523], ["Al", "4c", 0.2076, 0, 0.714], ["Al", "4c", 0.3141, 0, 0.4078]], "relaxed_in": "r²SCAN", "before_relaxation": {"source": "a calculated one from the Open Quantum Materials Database", "space_group": "Amm2", "cell": {"a": 7.179, "b": 4.274, "c": 10.083}, "sites": [["Sr", "2a", 0, 0, 0], ["Sc", "2b", 0.5, 0, 0.1342], ["Pd", "2a", 0, 0, 0.2809], ["Pd", "2b", 0.5, 0, 0.8547], ["Al", "4c", 0.2073, 0, 0.7118], ["Al", "4c", 0.3137, 0, 0.4169]]}}, "notes_on_the_results": {"notes": ["The formation energy is relative to fcc Sr (ferromagnetic in r²SCAN, unlike the real metal; the moments lower that metal by about 8 meV per Sr atom), hcp Sc (ferromagnetic in r²SCAN, unlike the real metal; the moments lower that metal by about 40 meV per Sc atom), fcc Pd (ferromagnetic in r²SCAN, unlike the real metal; the moments lower that metal by about 10 meV per Pd atom) and fcc Al.", "No lower state came from starting with parallel or opposed spins."]}, "run_times": {"relaxation_and_ground_state": ["The learned potential PET-MAD, first guess at the structure, which DFT may not use (8 atoms): 10 s on 4 vCPUs (Intel Xeon).", "r²SCAN single point, 8 runs (8 atoms): from 12 s (240 k-points, light settings) to 32 s (240 k-points, spin-polarised, light settings) on 4 vCPUs, summing to 2.4 min.", "r²SCAN single point, 4 runs (16 atoms, spin-polarised, light settings): from 9 s (120 k-points) to 26 s (150 k-points) on 16 vCPUs, summing to 65 s.", "r²SCAN relaxation, 2 runs (8 atoms): 8 s (240 k-points, 6 steps) and 21 s (600 k-points, 5 steps) on 16 vCPUs (AMD EPYC).", "r²SCAN single point with band energies (8 atoms, 288 k-points, bands at 244 k-points): 7 s on 16 vCPUs (AMD EPYC).", "Together these used 37 vCPU-minutes."]}}